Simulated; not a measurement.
{"formula": "Pb3GeO5", "space_group": "P2_1", "property": "electric field gradients and quadrupole couplings", "method": {"name": "r²SCAN", "program": "dft", "known_error": "In our tests on 74 crystals, 83 quadrupole couplings of various elements lay typically 10% from the measured ones, and within 25% four times in five, though small ones can be far off."}, "notes": ["The gradients are for atoms at rest. Vzz is the tensor's principal value of largest size. A coupling is the size of eQVzz/h, for the isotope's tabulated quadrupole moment Q (Stone, IAEA, INDC(NDS)-0833, 2021). A site's number counts its element's sites in the structure's order.", "Spin–orbit coupling is left out, which can move the gradients at and beside Pb. In our tests it moved some heavy elements' by next to nothing, and Bi's in Bi₂Se₃ by over half.", "We haven't compared a gradient at Pb1, Pb2 and Pb3 with measurement, so the known error doesn't cover it.", "The remaining notes are on the crystal's structure and ground state.", "The gap in r²SCAN is typically 20 to 30% too narrow, by our tests.", "With spin–orbit coupling a gap in r²SCAN is usually too narrow, so it needn't be nearer the real one than the gap without."], "caution": "Some of these results are doubtful; see the notes after them.", "structure": {"cell": {"a": 5.314, "b": 10.552, "c": 5.543, "beta": 93.17}, "sites": [["Pb", "2a", 0.0058, 0, 0.019], ["Pb", "2a", 0.0146, 0.7332, 0.4953], ["Pb", "2a", 0.476, 0.2487, 0.0526], ["Ge", "2a", 0.4758, 0.0082, 0.5536], ["O", "2a", 0.1248, 0.6936, 0.8933], ["O", "2a", 0.2, 0.5434, 0.4029], ["O", "2a", 0.3332, 0.0691, 0.8109], ["O", "2a", 0.3296, 0.0904, 0.3058], ["O", "2a", 0.4265, 0.8446, 0.5323]], "relaxed_in": "r²SCAN", "starting_structure": "a measured one from the Crystallography Open Database"}, "values": {"sites": {"Pb1": {"Vzz_1e21_V_per_m2": -35.5, "asymmetry": 0.78}, "Pb2": {"Vzz_1e21_V_per_m2": -32.3, "asymmetry": 0.39}, "Pb3": {"Vzz_1e21_V_per_m2": -38.3, "asymmetry": 0.34}, "Ge": {"Vzz_1e21_V_per_m2": -3.24, "asymmetry": 0.95, "isotope": "73Ge", "quadrupole_coupling_size_MHz": 15.4, "highest_NQR_line_MHz": 2.36}, "O1": {"Vzz_1e21_V_per_m2": -4.36, "asymmetry": 0.38, "Vzz_axis": "at 78° to its shortest bond (to Pb)", "isotope": "17O", "quadrupole_coupling_size_MHz": 2.7, "highest_NQR_line_MHz": 0.789}, "O2": {"Vzz_1e21_V_per_m2": 8.17, "asymmetry": 0.59, "Vzz_axis": "towards a neighbouring Ge", "isotope": "17O", "quadrupole_coupling_size_MHz": 5.06, "highest_NQR_line_MHz": 1.43}, "O3": {"Vzz_1e21_V_per_m2": 7.82, "asymmetry": 0.74, "Vzz_axis": "towards a neighbouring Ge", "isotope": "17O", "quadrupole_coupling_size_MHz": 4.84, "highest_NQR_line_MHz": 1.34}, "O4": {"Vzz_1e21_V_per_m2": 8.01, "asymmetry": 0.5, "Vzz_axis": "towards a neighbouring Ge", "isotope": "17O", "quadrupole_coupling_size_MHz": 4.96, "highest_NQR_line_MHz": 1.42}, "O5": {"Vzz_1e21_V_per_m2": 8.83, "asymmetry": 0.19, "Vzz_axis": "towards a neighbouring Ge", "isotope": "17O", "quadrupole_coupling_size_MHz": 5.46, "highest_NQR_line_MHz": 1.63}}}, "ground_state": {"method": "r²SCAN", "program": "dft", "energy_above_hull_meV_per_atom": 0, "magnetic_order": "none"}, "notes_on_the_results": {"notes": ["By Löwdin's projections, O2's p orbital along the axis of Vzz holds 1.53 electrons, and the two across it 1.75 each on average; O4's p orbital along the axis of Vzz holds 1.54 electrons, and the two across it 1.74 each on average; O5's p orbital along the axis of Vzz holds 1.53 electrons, and the two across it 1.75 each on average. These counts move charge from anions to cations, so they compare only between sites with like neighbours, and to about 0.03 electron. In our tests such counts followed large changes of a gradient, but not always those of about 10%.", "Where the asymmetry is near 1, Vzz's sign and axis say little.", "The remaining notes are on the crystal's structure and ground state.", "Learned potentials relaxed some other structures of this formula and put them higher, and DFT didn't calculate them, so one may still be lower."]}, "run_times": {"this_property": ["r²SCAN single point with electric field gradients (18 atoms, 128 k-points): 16 s on 16 vCPUs (AMD EPYC).", "r²SCAN single point (18 atoms, 128 k-points): 23 s on 16 vCPUs (AMD EPYC).", "Together these used 10 vCPU-minutes."]}}